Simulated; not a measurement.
{"formula": "CePdF6", "space_group": "P-31c", "property": "magnetic ground state among collinear orders", "method": {"name": "r²SCAN", "program": "dft", "known_error": "On insulators without a U in our tests, it told rightly whether a magnet has a net moment or is an antiferromagnet in 124 of 135, missed measured ordered moments by 0.4 μB on average, and gave an order to 9 of 22 that really have none. Its competing phases and elements may have used any of our builds. Put on one zero, their energies agreed within 0.13 meV per atom in nine of ten, but about one magnetic run in fifty ended in another state."}, "notes": ["The moments are spins alone, and a site's is that within a sphere whose radius is about 0.4 of its atom's shortest bond.", "The nearest spins form triangles, whose three spins can't all be opposed. So a non-collinear order, which this search leaves out, may be lower."], "caution": "Some of these results are doubtful; see the notes after them.", "structure": {"cell": {"a": 5.286, "c": 10.519}, "sites": [["Ce", "2b", 0, 0, 0], ["Pd", "2c", "1/3", "2/3", 0.25], ["F", "12i", 0.0206, 0.3403, 0.1239]], "relaxed_in": "r²SCAN", "starting_structure": "a calculated one from the Alexandria database"}, "values": {"magnetic_order": "antiferromagnetic", "kind_of_order_is_decided_in_this_method": false, "net_moment_μB_per_formula_unit": 0.0, "site_moments_μB": {"Ce": [0.04, -0.04], "Pd": [1.39, -1.39], "F": [0.06, -0.06]}, "list_of_orders": [{"order": "the ground state's order (spins opposed in 2/3 of the Pd–Pd pairs at 5.29 Å and 2/3 at 6.08 Å)", "energy_meV_per_magnetic_atom": -0.4}, {"order": "parallel spins", "energy_meV_per_magnetic_atom": 0}, {"order": "spins opposed in none of the Pd–Pd pairs at 5.29 Å and half at 6.08 Å", "energy_meV_per_magnetic_atom": 1.5}, {"order": "spins opposed in 2/3 of the Pd–Pd pairs at 5.29 Å and half at 6.08 Å", "energy_meV_per_magnetic_atom": 2.1}]}, "ground_state": {"method": "r²SCAN", "program": "dft", "energy_above_hull_meV_per_atom": 53}, "notes_on_the_results": {"notes": ["By their coarse meshes of k-points, the list's energies can be several meV off.", "The magnetic order is undecided, since the lowest states are too close to rank with confidence. One of them has a net moment of 2.0 μB per formula unit, and the values are for another. Spins are opposed in 2/3 of the Pd–Pd pairs at 5.29 Å and in 2/3 at 6.08 Å. The spins form alternating (110) layers, 2.6 Å apart.", "This is the lowest state found from seven collinear starts. The list's distances and energies, per Pd, are from rougher runs with fewer k-points, on the structure relaxed from parallel spins. With the full k-points, and relaxed only where that promised a gain, this state lies 0.4 meV per Pd below parallel spins. Relaxing this order promised next to no gain, so its structure is the one to which the parallel start relaxed. The gap depends on the order: in r²SCAN and on the same k-points, another state, with a net moment of 2.0 μB per formula unit, has a gap that is 0.05 eV narrower. The list leaves out further states, from +3.0 up.", "Without a U, the gap in r²SCAN of a compound with moments on an open d shell can be several times too narrow."]}}